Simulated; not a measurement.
{"formula": "ScFe6Ge6", "space_group": "P6/mmm", "property": "optical response and colour of a metal", "method": {"name": "r²SCAN", "program": "dft", "known_error": "In our tests on 21 metals, its reflectance near 633 nm missed the measured one by 4 percentage points in the median, but by 19 to 28 in copper, TiN and AuAl₂, and in an earlier test by 38 in VN."}, "notes": ["The spectrum is that of independent particles, without local fields or spin–orbit coupling. The free electrons' damping isn't calculated, but taken as 0.1 eV. The transitions between bands are smeared by 0.1 eV, and their lifetimes, which would smooth peaks and dips, are left out.", "A reflectance is a flat surface's at normal incidence, and the colour is that of its mirror reflection in daylight. They and ε are means over polarisations. The film is free-standing and has that mean ε, and the sunlight is AM1.5G. The sphere is far smaller than the wavelength, and a value for a range is a mean over photon energy. The dip is the lowest clear local minimum from 390 to 750 nm, and its place is only rough.", "These are the figures of the magnetic order that is given, and can change much with that order. The plasma energy and colour can be far off if the moments are false.", "The lowest plasmon is taken as the first energy at which ε₁ rises through zero with an ε₂ under 2, or under 5 if that zero is sharp. The strongest peak of energy loss can lie far higher. Over 8 eV ε₁ often grazes zero, so the plasmon can be many eV wide, and another zero could have counted. Its energy hasn't been tested against measurement.", "The remaining notes are on the crystal's structure and ground state.", "r²SCAN can give a metal moments that are too large, or that the real one lacks, and can choose the wrong order."], "structure": {"cell": {"a": 5.065, "c": 8.101}, "sites": [["Sc", "1a", 0, 0, 0], ["Fe", "6i", 0.5, 0, 0.2491], ["Ge", "2c", "1/3", "2/3", 0], ["Ge", "2d", "1/3", "2/3", 0.5], ["Ge", "2e", 0, 0, 0.3414]], "relaxed_in": "r²SCAN", "starting_structure": "a calculated one from the Materials Project"}, "values": {"unscreened_plasma_energy_of_free_electrons_eV": 2.2, "least_unscreened_plasma_energy_over_polarisations_eV": 2.11, "polarisation_of_plasmon_and_onset": "along c", "lowest_plasmon_eV": 18.73, "interband_onset_eV": null, "reflectance_percent": {"450 nm": 45, "550 nm": 52, "633 nm": 53, "650 nm": 53}, "permittivity_at_633_nm": {"ε1": 5.5, "ε2": 24}, "dip_in_reflectance": {"wavelength_nm": 450, "reflectance_percent": 45}, "interband_ε2": {"0.5 eV": 54, "0.75 eV": 43, "1 eV": 37, "1.25 eV": 29, "1.5 eV": 26, "2 eV": 24, "3 eV": 17, "5 eV": 13}, "colour_CIELAB": {"L*": 77, "a*": -1, "b*": 6, "C*": 6}, "sunlight_absorbed_by_an_opaque_piece_percent": 46, "daylight_through_a_10_nm_film_percent": 22, "width_of_hyperbolic_range_eV": 0.0, "absorption_of_a_small_sphere_in_water_um2_per_um3": {"400 to 700 nm": 12, "700 to 1350 nm": 4.5}, "mean_interband_ε2_from_800_to_2500_nm": 37}, "ground_state": {"method": "r²SCAN", "program": "dft", "energy_above_hull_meV_per_atom": 0, "magnetic_order": "antiferromagnetic"}, "notes_on_the_results": {"notes": ["The free electrons' plasma energy is 2.20 eV (2.1 across c and 2.4 along c). The plasmon is given for light polarised along c, where the crystal conducts best. That polarisation's ε₁ first rises through zero at 0.29 eV, but with an ε₂ of 110 that is too damped to count as a plasmon. The lowest zero that is sharp, or has little loss, is the plasmon at 18.73 eV.", "For light polarised along c, the ε₂ of the transitions between bands is already over 1 at 0.3 eV, the lowest energy that is looked at, so no onset is given. A clear window, in which it stays under 1 just above the plasmon, is looked for only where the plasmon lies under 5 eV.", "At 633 nm, by axis, ε is 5.9 + 20i across c and 4.5 + 34i along c. Depending on the polarisation, it reflects 50% across c and 60% along c, a contrast of 10 points.", "The absorption of a small sphere of it in water has no strong, clear peak between 0.5 and 5 eV, but rises to 41 μm² per μm³ by 5 eV. The sphere's plasmon needs ε₁ near −3.5 and a small ε₂.", "From 2.05 eV to 2.51 eV, ε₁ is negative for one polarisation and positive for another, and that is the widest of several such stretches. But to count as hyperbolic it has to be larger in size than ε₂ in both, and no such range is 0.05 eV wide. Within that stretch it comes nearest at 2.28 eV, where ε is 6.4 + 18i across c and −5.4 + 22i along c."]}, "run_times": {"this_property": ["r²SCAN single point with independent-particle optics (13 atoms, 600 k-points, 91 empty bands, spin-polarised): 1.8 h on 16 vCPUs (AMD EPYC)."]}}